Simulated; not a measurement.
{"formula": "KCmSe2", "space_group": "R-3m", "property": "relaxed structure and formation energy", "method": {"name": "r²SCAN+rVV10", "program": "dft", "known_error": "On compounds of Pa to Cm in our tests, with or without rVV10, it missed over 50 measured formation enthalpies by 0.07 to 0.08 eV per atom and 147 volumes by 2.2% on average."}, "notes": ["DFT took every step of the relaxation. No distortion of lower symmetry was looked for, except any that an order of spins or orbitals brings, so the crystal may be unstable against one.", "The values with spin–orbit coupling rest on a further run, with no atom moved and the spins started along c. All the others leave it out. With Pa to Cm we haven't tested the coupling's effect on the formation energy against measurement, and it can differ much between functionals and between programs.", "The hull is built from a list of measured and predicted phases of these elements, in the same method. Most of those were relaxed by a learned potential and then loosely by DFT, which in a few left the potential's cell as it was.", "In our tests the cohesive energies of Th to Cm missed by up to 1 eV per atom.", "The density takes Cm's mass number as 247.", "Our list of phases has no other structure of this formula, so none was compared.", "Nearly all the compounds of Cm from which the hull is built are copies of like elements' compounds, so a missing competing phase is likelier than usual.", "Curium has no stable isotope, so this crystal is radioactive.", "Its gap is called direct or indirect in the zone of the magnetic cell, which is 4 times as large as the crystal's primitive cell and folds its bands.", "The gap in r²SCAN+rVV10 is typically 20 to 30% too narrow, by our tests.", "With spin–orbit coupling a gap in r²SCAN+rVV10 is usually too narrow, so it needn't be nearer the real one than the gap without.", "r²SCAN+rVV10 can choose the wrong magnetic order, or give one to a crystal that really has none."], "structure": {"cell": {"a": 4.26, "c": 22.684}, "sites": [["K", "3a", 0, 0, 0], ["Cm", "3b", 0, 0, 0.5], ["Se", "6c", 0, 0, 0.2372]], "relaxed_in": "r²SCAN+rVV10", "before_relaxation": {"source": "a guess, made by putting other elements into another crystal's structure, with its cell estimated from like compounds, by learned potentials and a fit to DFT's volumes", "space_group": "R-3m", "cell": {"a": 4.271, "c": 22.842}, "sites": [["K", "3a", 0, 0, 0], ["Cm", "3b", 0, 0, 0.5], ["Se", "6c", 0, 0, 0.2362]]}}, "values": {"formation_energy_eV_per_atom": -1.949, "energy_above_hull_meV_per_atom": 0, "cohesive_energy_eV_per_atom": 4.56, "band_gap_eV": 2.32, "gap_is_direct": false, "least_direct_gap_eV": 2.34, "density_g_per_cm3": 6.2, "volume_Å3_per_atom": 29.71, "magnetic_order": "antiferromagnetic", "kind_of_order_is_decided_in_this_method": true, "net_moment_μB_per_formula_unit": 0.0, "formation_energy_with_spin_orbit_eV_per_atom": -1.932, "band_gap_with_spin_orbit_eV": 2.17, "dimensions_of_bonding": 3, "is_polar": false, "nearest_neighbours_Å": {"Cm–Se": 2.93, "K–Se": 3.29}, "neighbours": {"K": "6 Se at 3.29 Å [KSe₆ octahedron, angles 81 to 99°]", "Cm": "6 Se at 2.93 Å [CmSe₆ octahedron, angles 87 to 93°]", "Se": "3 Cm at 2.93 Å and 3 K at 3.29 Å"}, "lowest_mixture_of_other_formulas": [{"formula": "Cm2Se3", "space_group": "Pnma", "share_of_atoms": 0.625, "formation_energy_eV_per_atom": -2.073, "structure_is_by_analogy": true}, {"formula": "K2Se", "space_group": "Fm-3m", "share_of_atoms": 0.375, "formation_energy_eV_per_atom": -1.292, "structure_is_from": "the Materials Project"}], "energy_above_that_mixture_meV_per_atom": -168}, "notes_on_the_results": {"notes": ["Through its 6 Se, Cm shares edges with 6 Cm. That count leaves out K.", "The formation energy is relative to bcc K, antiferromagnetic distorted double hcp Cm and trigonal Se.", "The relaxed crystal is itself among the listed phases, one built by analogy with a form of KSmSe₂."]}, "run_times": {"relaxation_and_ground_state": ["r²SCAN+rVV10 single point, 10 runs (spin-polarised): from 12 s (4 atoms, 50 k-points, light settings) to 57 s (4 atoms, 512 k-points) on 4 vCPUs (Intel Xeon), summing to 4.3 min.", "r²SCAN+rVV10 single point, 2 runs (spin-polarised): 23 s (8 atoms, 256 k-points) and 66 s (16 atoms, 128 k-points) on 16 vCPUs (Intel Xeon).", "r²SCAN+rVV10 relaxation (4 atoms, 81 k-points, spin-polarised, 5 steps): 66 s on 4 vCPUs (Intel Xeon).", "r²SCAN+rVV10 single point with band energies, 3 runs (16 atoms, spin-polarised): from 25 s (16 k-points, bands at 12 k-points) to 2.2 min (128 k-points, bands at 20 k-points) on 16 vCPUs (Intel Xeon), summing to 4.5 min.", "r²SCAN+rVV10+SOC single point with band energies, 2 runs (16 atoms, 16 k-points): 3.2 min (bands at 12 k-points) and 21 min (with a search for the band edges over many further k-points) on 16 vCPUs (Intel Xeon).", "Together these used 8.5 vCPU-hours."]}}